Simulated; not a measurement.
{"formula": "ZnO", "space_group": "P6_3mc", "property": "point defect", "of": {"defect": "Al on Zn's site", "site": ["Zn", "2b", "1/3", "2/3", 0.1665]}, "method": {"name": "r²SCAN supercell at one k-point, searched from several starting structures in PBEsol, relaxed in VASP, given its energies by single points in our DFT code, corrected for its size, and set against HSE06's band edges", "program": "VASP 6.6.1 for the supercells' structures, with our DFT code for their energies, our DFT code for the band edges and the permittivity, and pydefect 0.10.1 for the correction", "known_error": "Twenty donors' levels were 0.15 eV from measured ones on average, but the seven deeper than 0.1 eV were 0.4 off and the worst 1.4; formation energies were 0.5 eV off for Schottky and Frenkel pairs, nearly all in halides, and a like calculation of neutral oxygen vacancies was 0.8 eV off. All those tests but the oxygen vacancies' had VASP's energies for the supercells, and not our DFT code's. The cells weren't relaxed again in our DFT code, which would usually change the energies only slightly."}, "notes": ["The remaining notes are on the crystal's structure and ground state.", "A crystal with this formula and space group has been made, but this one began from another, predicted structure, and needn't have the same arrangement of atoms.", "The gap of an oxide of Zn, Cd, In or tetravalent Sn in r²SCAN is often half the real one."], "caution": "Some of these results are doubtful; see the notes after them.", "values": {"host_band_gap_eV": 2.44, "stable_charges": [1, 0], "further_charges_may_be_stable": true, "transition_levels": [{"charges": "+1/0", "above_valence_band_eV": 2.41, "below_conduction_band_eV": 0.03, "kind": "shallow donor"}], "formation_energy_with_fermi_level_at_valence_band_top_eV": {"+1": -2.23, "0": 0.18}, "formation_energy_with_fermi_level_in_mid_gap_eV": -1.01, "growth_for_these_energies": {"favours_the_defect": "most", "chemical_potentials_from_elements_at_0_K_eV": {"Al": -3.62, "Zn": 0.0}, "in_equilibrium_with": ["elemental Zn", "solid ZnAl₂O₄ from the Materials Project"]}}, "measured": ["Measured on ZnO (wurtzite, P63mc): defect level below the conduction band 53 meV, or 0.053 eV (for Al, donor, Zn site).", "Measured on ZnO (wurtzite, P63mc): defect level below the conduction band 53 meV (for Al, donor, Zn site)."], "structure": {"cell": {"a": 3.224, "c": 15.732}, "sites": [["Zn", "2a", 0, 0, 0], ["Zn", "2b", "1/3", "2/3", 0.1665], ["Zn", "2b", "1/3", "2/3", 0.8333], ["O", "2a", 0, 0, 0.1252], ["O", "2b", "1/3", "2/3", 0.292], ["O", "2b", "1/3", "2/3", 0.9588]], "relaxed_in": "r²SCAN", "starting_structure": "a calculated one from the Open Quantum Materials Database"}, "ground_state": {"method": "r²SCAN", "program": "our DFT code", "energy_above_hull_meV_per_atom": 6, "magnetic_order": "none"}, "notes_on_the_results": {"notes": ["Charges from +1 to −1 were calculated, in a supercell of 108 atoms whose images lie 9.7 Å apart. There, at one mean-value k-point, away from Γ, VASP relaxed eleven defect structures with PBEsol, and then, with r²SCAN, the best at each charge that the defect held. A relaxation stops, often at its first step in the second functional, once it is predicted to gain under 4 meV more in the first or 8 meV in the second, and that gain is counted. One that runs out of steps may have up to 50 meV left. The size correction (after Kumagai and Oba) uses a static permittivity of 9.1 to 9.4 by axis. Of three sites it is on the one that is lowest at a charge of +1, by 0.04 and 0.04 eV in PBEsol. Its other charges were started only there, and on another site its levels may differ.", "Aligned by the mean electrostatic potential, HSE06's valence-band top lies 0.91 eV below r²SCAN's, and its conduction-band bottom 0.37 eV above r²SCAN's, whose gap is 1.16 eV with the supercell's settings. Unless it is said below, a deep level stays put while those edges move, so its depth changes by that edge's shift.", "The formation energies and levels are from single points in our DFT code with r²SCAN, at the same k-point, on the structures that VASP relaxed: the perfect cell's and the defect's at a charge of +1. The elements' energies are our DFT code's too, as the chemical potentials are. The structures, the spins, the orbitals that decide which states count and the band masses are VASP's. So are r²SCAN's own gap and band edges above.", "The level (+1/0) is shallow: no deeper state of its electron was found by a search that began in PBEsol, and a hydrogen-like model with a calculated band mass of 0.2 free-electron masses binds it by roughly 0.032 eV.", "At a charge of +1, it has 4 O at 1.79 Å, where Zn had 4 O at 1.97 Å.", "At a charge of −1 the extra electrons spread widely from each of the search's usual starting structures that settled in PBEsol, whose conduction band lies too low. So three distorted starting structures were relaxed again at a k-point where that band lies 0.88 eV higher. None gave a settled structure with those electrons localised in the gap. A DX centre isn't ruled out.", "O₂ is taken as no richer than at 1000 K and 1 bar, and all else is at 0 K. With the Fermi level less than 2.23 eV above the valence-band top its energy is below zero, so it would form until it had pushed the Fermi level back.", "Only the nearest neighbours are listed, so longer bonds may be left out. HSE06 often makes so wide a gap too narrow, by a few tenths of an eV or, in the widest, by over 2 eV, so levels may lie further from one edge or both than is given, and one just inside the true gap may be missed. The edges' error also passes into the formation energies of charged states, and of those with a shallow or localised carrier.", "The remaining notes are on the crystal's structure and ground state.", "The crystal lies 6 meV per atom above another structure of this formula, a measured one (COD 2300450) in space group P6_3mc too but with its atoms arranged differently."]}, "run_times": {"this_property": ["Our DFT code, r²SCAN single point (12 atoms, 98 k-points): 8 s on 4 vCPUs (AMD EPYC).", "Our DFT code, HSE06 single point (12 atoms, 162 k-points): 40 s on 16 vCPUs (AMD EPYC).", "Our DFT code, r²SCAN single point with band energies (12 atoms, 162 k-points, bands at 4 k-points): 9 s on 4 vCPUs (AMD EPYC).", "Our DFT code, r²SCAN DFPT Γ-point phonons, permittivity and Born charges with their ground state (12 atoms, 200 k-points, 675-point k-mesh for the density and further k-points of its own for the field's response): 90 s on 16 vCPUs (AMD EPYC).", "pydefect, finite-size charge corrections, 10 runs: 3 to 4 s each on 4 vCPUs (AMD EPYC), summing to 31 s.", "Our DFT code, r²SCAN single point, 2 runs (108 atoms, 1 k-point): 44 s and 2.2 min (charged cell) on 4 vCPUs (Intel Xeon).", "Its runs, timed or not, include those on the perfect crystal, and any on an element, but not those behind its hull of competing phases."]}}